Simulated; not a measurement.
{"formula": "LiCeCuP2", "space_group": "P3m1", "property": "band gap", "method": {"name": "HSE06, without phonons or spin–orbit coupling, but for the values that name the coupling", "program": "dft", "known_error": "In our three tests on gaps that end in an empty f level, HSE06 without spin–orbit coupling lay 0 to 1.1 eV above the measured optical gap."}, "notes": ["HSE06's band edges were sought on its k-mesh, at points where the ground state's bands lie at or near their edges, and where its own levels pointed to a narrower gap. So a place that symmetry doesn't fix is usually taken from those bands, and is only rough.", "Coordinates of k are in the reciprocal axes of the conventional cell.", "The remaining notes are on the crystal's structure and ground state.", "r²SCAN leaves the 4f electron of trivalent Ce at the Fermi level, which can make an insulator a metal. A partly filled 4f shell has several states in r²SCAN, and a calculation can end in one that is up to 0.1 eV per atom above the lowest."], "caution": "The crystal's structure or ground state is in some doubt; see the notes after the results.", "structure": {"cell": {"a": 4.027, "c": 6.456}, "sites": [["Li", "1a", 0, 0, 0], ["Ce", "1b", "1/3", "2/3", 0.382], ["Cu", "1c", "2/3", "1/3", 0.7494], ["P", "1a", 0, 0, 0.6312], ["P", "1c", "2/3", "1/3", 0.1252]], "relaxed_in": "r²SCAN", "starting_structure": "a calculated one, made by putting other elements into a structure from the Materials Project or the Crystallography Open Database and relaxing it with the learned potential PET-OMat"}, "values": {"band_gap_eV": 1.17, "gap_type": "indirect", "valence_top_at": "Γ", "conduction_bottom_at": "near k = (0.25, 0, 0.4)", "least_direct_gap_eV": 1.46, "least_direct_gap_at": "Γ", "band_gap_with_spin_orbit_eV": 1.08}, "ground_state": {"method": "r²SCAN", "program": "dft", "energy_above_hull_meV_per_atom": 33, "band_gap_eV": 0.55, "magnetic_order": "none"}, "notes_on_the_results": {"notes": ["The gap with spin–orbit coupling is HSE06's, less the 0.09 eV that the coupling takes from the gap in r²SCAN on this structure.", "The remaining notes are on the crystal's structure and ground state.", "Its Ce comes out tetravalent, with no moment, which is doubtful in a compound without N, O, F or Cl: in our tests Ce was trivalent in all 30 such compounds that had a gap and a measured structure, though most of their formulas ask for that. So the real crystal, if it exists, may have moments on Ce, and then a narrower gap or none, whatever the method's usual error."]}, "run_times": {"this_property": ["HSE06 single point with band energies (5 atoms, 240 k-points, bands at 3 k-points): 1.8 min on 16 vCPUs (Intel Xeon).", "r²SCAN+SOC single point with band energies (5 atoms, 240 k-points, with a search for the band edges over many further k-points): 10 s on 16 vCPUs (Intel Xeon).", "Together these used 32 vCPU-minutes.", "Of these, the runs added for a study of the band edges with spin–orbit coupling (methods run: r²SCAN+SOC) used 2.7 vCPU-minutes.", "A calculation may also rest on runs that weren't added for it."]}}